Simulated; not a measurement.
{"material": "A free film of monoclinic (P2₁/c) Hf0.5Zr0.5O2 with (-101) faces, 5 layers of cations thick, at its crystal's own lattice, bare", "series": ["A free film of monoclinic (P2₁/c) Hf0.5Zr0.5O2 with (-101) faces, at its crystal's own lattice, bare. What changes is the thickness.", "A free film of a compound in the phase monoclinic (P2₁/c) with (-101) faces, 5 layers of cations thick, at its crystal's own lattice, bare. What changes is the compound.", "A free film of Hf0.5Zr0.5O2 with faces that come from the fluorite cube's {110}, 5 layers of cations thick, at its crystal's own lattice, bare. What changes is the phase and its face."], "method": "Plane-wave PAW DFT in VASP 6.6.1, with static nuclei and a 600 eV cutoff, on a neutral periodic film of Zr5Hf5O20 with 14 Å of vacuum and a dipole correction. It was cut from the crystal's r²SCAN+rVV10 structure (indexed on a cell of 5.107, 5.209 and 5.268 Å at 90.0°, 99.2° and 90.0°), with a face of 5.209 × 6.726 Å at 90.0°. Hf and Zr fill alternate planes, which cross the film. Energies are on a 2×1 k-mesh that is shifted off Γ. Levels are on a 2×2 one with Γ, which can miss a band's edge, and so are HSE06's energies, as differences from r²SCAN+rVV10's. One-shot HSE06 is HSE06's energy and levels on r²SCAN+rVV10's orbitals, without self-consistency. There is no vibrational energy, substrate or electrode. The learned potential PET-MAD, with an electrostatic term of ours, relaxed 454 arrangements of a face on 1 cut between the layers of cations, with the inside held, and then 10 whole films. It also relaxed 6 starts made from the forms that like films take at another thickness or strain, in a smaller cell or in a like compound, or from its own with Hf and Zr exchanged. With steps from PET-MAD, r²SCAN+rVV10 relaxed 1 structure. No larger cell was searched, and no other phase unless this film or a like one fell into it. Every atom was free, with no symmetry. The other functionals' values are single points on that structure and on its crystal's. By our own marks, a film keeps its phase if at most a twentieth of its middle layers' bonds break, as few are new, and as vectors they lie within 0.42 Å of the crystal's on average. A bond that moves by over 1.2 Å counts as broken.", "known_errors": ["r²SCAN+rVV10's bare surface energies, as means over Wulff shapes, against 17 measured on oxides, nearly all by calorimetry on powders: 28% off on average (our mark is 25%), and 7 are too large in size; the changes between them are 79% off (mark 50%), and 37 of 49 go the right way. This missed our marks. The measurements disagree too: monoclinic ZrO2 has 3.45 J/m² by its heat of solution (Radha et al., 2009), and 1.93 by that of adsorbing water (Drazin and Castro, 2015).", "r²SCAN+rVV10's shifts of the outer atoms, against 18 from diffraction on TiO2, Al2O3, MgO and ZnO: 64% off on average (our mark is 40%), and 12 are too large in size; 16 of 18 have the right sign. This missed our marks.", "The crystals' ionisation energies in HSE06, one-shot or self-consistent, against 9 from photoemission on oxides and GaN: 7% off on average (our mark is 10%), and 3 are too large in size; the changes between them are 71% off (mark 50%), and 24 of 27 go the right way. This missed our marks.", "A search with twice the effort, from another seed, found a lower form, by over 0.02 J/m², in 0 of 40 bare films that keep their phase. The largest gain was 0.00 J/m², or 0% of their mean surface energy.", "The records give the forms so found, but a film with no such start may have missed as much.", "In PBEsol, Quantum ESPRESSO's energies for each area differ from VASP's by 1.1% on average, in 82 of our bare films.", "On average over the 306 of our bare Hf0.5Zr0.5O2 films that had both, one-shot HSE06 differs from self-consistent HSE06 by 0.2% in the energy for each area, +0.05 eV (+0.6%) in the ionisation energy and +0.13 eV (+2.4%) in the gap."], "thickness_at_the_crystal's_density_nm": 0.99, "r²SCAN+rVV10_phase": "Of the 36 bonds that its middle has as cut, it has broken 0, and it has made 0 new. As vectors they lie 0.14 Å from the crystal's. The coordination there is 6.6. So it keeps its phase.", "energies": {"about": "The film's energy over that of its crystal, for the area of its two faces, so it's their mean.", "surface_energy_J_per_m2": {"r²SCAN+rVV10": 1.757, "r²SCAN": 1.533, "PBEsol": 1.428, "LDA": 1.647, "one-shot HSE06": 1.409, "HSE06": 1.405, "spread_as_percent_of_the_main_value": 20}, "the_compound's_usual_phase": "monoclinic (P2₁/c)", "the_film's_energy_over_that_phase's_crystal_meV_per_cation": {"r²SCAN+rVV10": 768.4, "r²SCAN": 670.3, "PBEsol": 624.4, "LDA": 720.3, "one-shot HSE06": 616.1, "HSE06": 614.5}}, "r²SCAN+rVV10_stress": {"about": "The film's stress beyond its crystal's, as the mean of its two faces. It's positive where a face would shrink, and x is along the cell's first axis.", "surface_stress_N_per_m": {"xx": -1.86, "yy": 5.0, "xy": -0.19}}, "levels_eV": {"the_top's_vacuum_over_the_bottom's": {"r²SCAN+rVV10": -0.05, "r²SCAN": -0.05, "PBEsol": -0.05, "LDA": -0.03, "HSE06": -0.04}, "about_the_edges": "Against the vacuum beside each face. The film's own edges are its last filled and first empty levels, wherever in the film they lie. The crystal's edges are those of the bulk, placed by the mean potential at the middle layers' cations, so they leave out surface states and confinement.", "the_film's_own_edges": {"r²SCAN+rVV10": {"top": {"ionisation_energy": 6.81, "electron_affinity": 2.55}, "bottom": {"ionisation_energy": 6.86, "electron_affinity": 2.6}, "gap": 4.26}, "one-shot HSE06": {"top": {"ionisation_energy": 7.56, "electron_affinity": 2.06}, "bottom": {"ionisation_energy": 7.61, "electron_affinity": 2.11}, "gap": 5.5}, "HSE06": {"top": {"ionisation_energy": 7.53, "electron_affinity": 2.11}, "bottom": {"ionisation_energy": 7.57, "electron_affinity": 2.15}, "gap": 5.42}}, "the_crystal's_edges": {"r²SCAN+rVV10": {"top": {"ionisation_energy": 7.06, "electron_affinity": 2.79}, "bottom": {"ionisation_energy": 7.1, "electron_affinity": 2.84}, "gap": 4.27}, "one-shot HSE06": {"top": {"ionisation_energy": 7.79, "electron_affinity": 2.35}, "bottom": {"ionisation_energy": 7.84, "electron_affinity": 2.39}, "gap": 5.45}, "HSE06": {"top": {"ionisation_energy": 7.76, "electron_affinity": 2.41}, "bottom": {"ionisation_energy": 7.8, "electron_affinity": 2.45}, "gap": 5.35}}}, "r²SCAN+rVV10_structure": {"about": "Coordinations are Hoppe's effective ones, with their weighted bond lengths. An anion's charge is Bader's, with its hydrogens'. A face's anions are those down to 1.2 Å under its outer layer of cations.", "space_group_within_0.05_A": "P1", "its_cut_leaves_two_like_faces": true, "the_crystal": {"coordination": 6.7, "bond_A": 2.134, "bader_charge_e": 2.66, "anions": ["4 O on 3 cations at 2.09 Å, -1.31 e", "4 O on 4 cations at 2.20 Å, -1.36 e"]}, "layers_of_cations_from_the_top": {"coordination": [5.0, 6.8, 6.6, 6.8, 5.0], "bond_A": [2.069, 2.132, 2.142, 2.132, 2.067], "bader_charge_e": [2.59, 2.66, 2.66, 2.66, 2.59]}, "spacings_between_them_A": [1.792, 1.976, 1.99, 1.776], "their_changes_from_the_crystal's_percent": [-9.4, 0.2, 0.6, -9.9], "each_face's_anions_and_any_foreign_ones_inside": {"top": ["1 O on 2 cations at 2.02 Å, -1.27 e", "4 O on 3 cations at 2.12 Å, -1.30 e"], "bottom": ["1 O on 2 cations at 2.02 Å, -1.27 e", "3 O on 3 cations at 2.11 Å, -1.31 e"]}, "cell_A": [[5.209, 0.0, 0.0], [0.0, 6.726, 0.0], [0.0, 0.0, 23.8]], "fractional_positions": {"O": "0.5347 0.6120 0.7063; 0.7409 0.1623 0.6695; 0.2719 0.1085 0.6591; 0.8746 0.8322 0.6252; 0.3811 0.7048 0.6082; 0.7737 0.4242 0.5897; 0.2499 0.3645 0.5774; 0.6385 0.0991 0.5441; 0.1318 0.9452 0.5368; 0.7429 0.6795 0.5074; 0.2642 0.6124 0.4925; 0.8685 0.3467 0.4617; 0.3619 0.2011 0.4554; 0.7601 0.9346 0.4217; 0.2352 0.8746 0.4095; 0.6180 0.5948 0.3924; 0.1266 0.4612 0.3729; 0.7367 0.1847 0.3405; 0.2668 0.1326 0.3302; 0.4801 0.6913 0.2937", "Hf": "0.5403 0.8739 0.6649; 0.0450 0.6496 0.5677; 0.5455 0.3844 0.5093; 0.0298 0.1635 0.4013; 0.5159 0.9140 0.3492", "Zr": "0.4933 0.3868 0.6513; 0.9802 0.1325 0.5979; 0.4617 0.9115 0.4903; 0.9623 0.6452 0.4310; 0.4695 0.4248 0.3339"}}, "run_times": ["a crystal's r²SCAN+rVV10 relaxation in VASP, with steps from PET-MAD, 5 runs (12 to 24 atoms): 246 to 776 s each on 16 vCPUs (AMD EPYC, Intel Xeon).", "a search of the faces with the learned potential PET-MAD, 2 runs (30 atoms): 219 to 313 s each on 16 vCPUs (AMD EPYC).", "a film's r²SCAN+rVV10 relaxation in VASP, with steps from PET-MAD (30 atoms): 426 s on 16 vCPUs (Intel Xeon).", "relaxations with the learned potential PET-MAD (30 atoms): 34 s on 8 vCPUs (AMD EPYC).", "a film's single points in VASP, in r²SCAN+rVV10, r²SCAN, PBEsol and the LDA, with Bader's charges by critic2 (30 atoms): 360 s on 16 vCPUs (AMD EPYC).", "a film's one-shot HSE06 single point in VASP, after one in r²SCAN+rVV10 (30 atoms): 268 s on 16 vCPUs (AMD EPYC).", "a film's HSE06 single point in VASP, after one in r²SCAN+rVV10 (30 atoms): 1,450 s on 32 vCPUs (AMD EPYC).", "a crystal's single points in VASP, in r²SCAN+rVV10, r²SCAN, PBEsol and the LDA, with Bader's charges by critic2 (12 atoms): 119 s on 8 vCPUs (Intel Xeon).", "a crystal's one-shot HSE06 single point in VASP, after one in r²SCAN+rVV10, 2 runs (12 atoms): 100 to 210 s each on 8 vCPUs (AMD EPYC, Intel Xeon).", "a crystal's HSE06 single point in VASP, after one in r²SCAN+rVV10 (12 atoms): 904 s on 16 vCPUs (AMD EPYC).", "a crystal's single points in VASP, in r²SCAN+rVV10, r²SCAN, PBEsol and the LDA, with Bader's charges by critic2 (12 atoms): 322 s on 16 vCPUs (AMD EPYC).", "a crystal's HSE06 single point in VASP, after one in r²SCAN+rVV10 (12 atoms): 929 s on 32 vCPUs (AMD EPYC)."]}